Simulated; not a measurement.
{"formula": "LaCu2InO4", "space_group": "P-3m1", "property": "large polarons", "method": {"name": "r²SCAN, by Fröhlich's model and Feynman's solution of it, from the band masses, the Born charges and the vibrations at Γ", "program": "dft", "known_error": "In our tests on six simple semiconductors and halides, the electrons' coupling lay within 20% of the value that follows from measurements in five (listed by Devreese, arXiv:cond-mat/0004497) and was half of it in CuCl (whose measured phonon we took from memory), and holes, edges of d or f bands and compounds of Pb, Bi or Po weren't tested."}, "notes": ["Spin–orbit coupling is left out. Where an edge is made of the levels of In, other than s levels, it can change that carrier's mass severalfold, and the other values change with the mass.", "Masses are in electron masses, at the polar phonons' energy from each band edge, and α is the Fröhlich coupling. The model leaves out short-range forces, which can trap a carrier whatever its α.", "The remaining notes are on the crystal's structure and ground state.", "r²SCAN binds monovalent Cu in oxides too weakly against divalent Cu and the metal, by about 0.1 eV for each Cu atom in our test against measurement. So it makes Cu₂O unstable against CuO and Cu, though the real one is stable.", "r²SCAN puts Cu's and Ag's filled d levels too high, so such a compound's gap is typically 0.8 to 1.5 eV too narrow, and can close."], "caution": "Some of these results are doubtful; see the notes after them.", "structure": {"cell": {"a": 3.607, "c": 11.379}, "sites": [["La", "1a", 0, 0, 0], ["Cu", "2d", "1/3", "2/3", 0.2604], ["In", "1b", 0, 0, 0.5], ["O", "2d", "1/3", "2/3", 0.1021], ["O", "2d", "1/3", "2/3", 0.4196]], "relaxed_in": "r²SCAN", "starting_structure": "a calculated one from the Open Quantum Materials Database"}, "values": {"electron_frohlich_coupling": 1.33, "electron_polaron_binding_meV": 64, "electron_polaron_mass_m_e": 0.65, "hole_frohlich_coupling": null, "hole_polaron_binding_meV": null, "hole_polaron_mass_m_e": null, "mean_longitudinal_polar_phonon_meV": 47}, "ground_state": {"method": "r²SCAN", "program": "dft", "energy_above_hull_meV_per_atom": 131, "magnetic_order": "none"}, "notes_on_the_results": {"notes": ["ε∞ is 5.07 and ε₀ is 10.9, and 1/ε∞ − 1/ε₀, as a mean over directions, is 0.104. The longitudinal polar modes that screen most lie between 16 and 83 meV. One mean stands for them only roughly.", "Electrons, at Γ: the conductivity mass is 0.49, and α uses ⟨√m⟩² = 0.55. Summed over the polar modes, α is 1.33, and with a mean phonon of 47 meV the length √(ħ/2mω) is 12.2 Å. The polaron is bound by 64.1 meV, and its mass is 0.65. With the band's anisotropy, the coupling is taken to add to the polaron's mass as α = 1.53 would in a round band. By direction and band, the masses run from about 0.36 to 1.8 or more, so one mass stands for them only roughly.", "Holes, at H: the conductivity mass is 3.2, and α uses ⟨√m⟩² = 4.6, over 2 bands. Summed over the polar modes, α is 3.83, and with a mean phonon of 47 meV the length √(ħ/2mω) is 4.2 Å. The polaron is bound by 192 meV, and its mass is 9.2. With the band's anisotropy, the coupling is taken to add to the polaron's mass as α = 4.33 would in a round band. The bands' mixing, which is left out, would make the polaron heavier. By direction and band, the masses run from about 2.6 to 33 or more, so one mass stands for them only roughly. So heavy a carrier, with so short a length, may really be a small polaron, which this model doesn't describe. Another valley at L, 0.06 eV further from the gap, is left out. None of these numbers for the holes counts as a value, since their band is so far from a parabola that the fitted conductivity mass may be far too light.", "With so narrow a calculated gap, ε∞ and a light band's mass can be far off, and the polarons' values with them."]}, "run_times": {"this_property": ["r²SCAN DFPT Γ-point phonons, permittivity and Born charges with their ground state (8 atoms, 225 k-points, further k-points of its own for the field's response): 76 s on 16 vCPUs (Intel Xeon).", "r²SCAN single point with band energies, 6 runs (8 atoms, 225 k-points): from 9 s (bands at 1 k-point) to 15 s (bands at 71 k-points) on 4 vCPUs (Intel Xeon), summing to 75 s.", "Together these used 25 vCPU-minutes."]}}